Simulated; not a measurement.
{"kind": "a ferroelectric domain wall's energy and its barrier to moving", "material": "HfO₂", "phase": "the polar orthorhombic phase (Pca2₁), with its long axis a, its polar and spacer layers of oxygen stacked along b, and its polar axis c. Its non-polar parent is taken as the cubic fluorite", "condition": "a bulk crystal strained across its polar axis, by +2% in both directions, with c relaxed, as in a film", "wall": "180° wall on (100), with the tetragonal pattern kept and the polar layers in register", "domains": "B is A under the operation (−a,b,−c) about a cation's site of the cubic fluorite. The tetragonal pattern is the oxygen columns' alternating shift along a.", "route": "As the wall moves, each oxygen stays within its own tetrahedron of cations.", "method": "Plane-wave PAW DFT at 0 K, with no applied field and no zero-point energy, in our DFT code, whose builds are named with the runs below. The main method is r²SCAN+rVV10, on whose forces the structures were relaxed. The periodic cell has 120 sites and two walls, and is 53 Å long. Its first two vectors are the single domain's, and its third was free, under that domain's own stress, so that the energies are enthalpies. The two domains were joined at a plane and relaxed, from 1 start. The learned potential PET-MAD then relaxed 15 shaken or shifted copies of one wall, and found no other low form that passed our tests. The step is a climbing elastic band of 9 images, on which one wall moves by 2.67 Å to its next like place, everywhere at once. PET-MAD relaxed 6 starting paths, and DFT 2 of them, with steps that the potential proposed. For those starts and steps, a rough term for long-range electric fields was added to the potential. All that was done again in r²SCAN and PBEsol, each from its own relaxed crystal. The values in LDA and HSE06 are single points on the main method's structures, stretched to each one's own lattice, which tend to agree better than separate relaxations would. Our DFT code's energies are on a 4×4×1 k-mesh through Γ, where the relaxations had it shifted, at a cutoff of 540 eV (510 in HSE06). Its search for lower electronic states was on for each of those points, which were closed shells, without spin. A real wall moves far more easily, by small nuclei and with the help of heat.", "numerical_checks": "In a few early wurtzites and PbTiO₃, VASP's wall energies and barriers on the same structures lay within 3% of these. In 19 walls a search three times as wide changed no energy by over 0.1%, and lowered no barrier by over 3.4 mJ/m² (7%). In short cells of 17 wurtzites and PbTiO₃ the RPA's wall energies lay 3 to 14% over r²SCAN's, and its barriers within 9%. In AgI, CuI and CuBr its energies were 25 to 290% higher, and its barriers up to 41%. In nine fluorites its energies lay within 3%, but for the Pbca wall's, which were about 10 mJ/m² (35 to 71%) lower, and its barriers were up to 54% higher. In longer cells GaN's values moved by under 1%, and the energy and barrier of PbTiO₃'s 90° wall by 1.5 and 11%.", "series": ["The 180° wall on (100), with the tetragonal pattern kept and the polar layers in register, moving so that each oxygen stays within its own tetrahedron of cations, in bulk HfO₂ that is strained across its polar axis, changing the biaxial strain"], "lab_check": "No measured wall energy, barrier or binding energy was found for HfO₂ or ZrO₂, so these values are unchecked. Of the first twelve 180° walls calculated in Hf₀.₅Zr₀.₅O₂, the main method's lowest is the one that is locally Pbca, which is the one that has been imaged (PMC8814215). That is a weak test, since earlier calculations agree. A preprint's line scans find more La at two of HfO₂'s walls than in the domains (arXiv:2603.15041), and our mark, set beforehand, was that La paired with a vacancy binds by over 0.05 eV at more than half of the walls. It does so at four of the six that were calculated, one of them by only 0.07 eV, and the other two give no binding, since the vacancy hops. That too is weak, as it tests only a sign, and our rule for telling a hop was settled after those runs.", "doubts": ["Some of these results are doubtful; see the notes after them."], "wall_energy_mJ_per_m2": {"r²SCAN+rVV10": 219.3, "r²SCAN": 188.6, "PBEsol": 191.6, "LDA": 227.0, "HSE06": 166.5}, "barrier_to_one_step_mJ_per_m2": {"r²SCAN+rVV10": 127.6, "r²SCAN": 126.5, "PBEsol": 130.6, "LDA": 143.9, "HSE06": 131.3}, "agreement": "The methods agree on the sign of the wall's energy, and span 27% of the largest value. The methods agree on the sign of the barrier, and span 12% of the largest value.", "frame": "The wall lies in the xy plane, with the domain A above it and B below, and a step moves it upwards, so that B grows. From the non-polar parent, A's cations are shifted against its anions towards +x, and B's towards −x, and at a 90° wall both towards +z as well. A row is a line of atoms along x.", "in_r²SCAN+rVV10": {"single_domain": {"lattice_Å": {"a": 5.336, "b": 5.118, "c": 4.986}, "tensile_stress_GPa": {"a": 8.5, "b": 9.2, "c": 0.0}, "change_of_polarisation_as_the_wall_passes_by_Berry_phases_µC_per_cm2": 93.4}, "expansion_across_the_wall_pm": 6, "offset_of_A's_cation_lattice_from_B's_along_x_and_y_pm": [39, 35], "rows_across_the_wall": {"columns": "element, height above the wall (Å), shift along x (Å) from the middle of its four cations in the cubic parent", "rows": ["O -8.0 0.527", "O -8.0 -0.004", "O -5.3 0.512", "O -5.3 -0.011", "O -2.7 0.427", "O -2.7 -0.003", "O 0.0 0.000", "O 0.0 0.000", "O 2.7 -0.427", "O 2.7 0.003", "O 5.4 -0.512", "O 5.4 0.011", "O 8.0 -0.528", "O 8.0 0.004"]}, "bonds_and_charges": {"about": "An ion's neighbours are the counter-ions within 1.27 times the mean of its three shortest bonds.", "in_a_domain": {"O": {"least_and_most_Bader_charge": [-1.37, -1.36]}, "Hf": {"ions_by_number_of_neighbours": {"7": 4}, "shortest_mean_longest_bond_Å": [2.046, 2.163, 2.3], "least_and_most_Bader_charge": [2.74, 2.74]}}, "within_2.9_Å_of_the_wall": {"O": {"least_and_most_Bader_charge": [-1.38, -1.35]}, "Hf": {"ions_by_number_of_neighbours": {"7": 4}, "shortest_mean_longest_bond_Å": [2.031, 2.16, 2.342], "least_and_most_Bader_charge": [2.73, 2.73]}}, "the_same_at_the_top_of_the_step": {"Hf": {"ions_by_number_of_neighbours": {"6": 1, "7": 4, "8": 1}, "shortest_mean_longest_bond_Å": [2.026, 2.175, 2.464], "least_and_most_Bader_charge": [2.72, 2.74]}, "O": {"least_and_most_Bader_charge": [-1.38, -1.35]}}}, "step": {"wall's_area_in_the_cell_Å2": 25.5, "images'_energies_meV": [0, 6, 18, 49, 142, 203, 153, 62, 24, 7, 0], "share_of_the_step's_dipole_by_formal_charges": [0.0, 0.01, 0.01, 0.06, 0.25, 0.5, 0.73, 0.91, 0.97, 0.98, 1.0], "furthest_move": "O, by 0.76 Å"}}, "in_r²SCAN": {"lattice_Å": {"a": 5.351, "b": 5.131, "c": 5.005}, "tensile_stress_GPa": {"a": 7.7, "b": 9.0, "c": 0.0}, "change_of_polarisation_as_the_wall_passes_by_Berry_phases_µC_per_cm2": 87.5}, "in_PBEsol": {"lattice_Å": {"a": 5.333, "b": 5.118, "c": 4.983}, "tensile_stress_GPa": {"a": 8.1, "b": 8.8, "c": 0.0}, "change_of_polarisation_as_the_wall_passes_by_Berry_phases_µC_per_cm2": 94.2}, "band_edges": {"about": "On the k-mesh, with the potentials lined up in the middles of the domains.", "r²SCAN+rVV10": {"gap_of_a_single_domain_eV": 4.973, "gap_of_the_cell_with_walls_eV": 4.874, "shifts_of_its_valence_and_conduction_edges_eV": [0.04, -0.06]}, "HSE06": {"gap_of_a_single_domain_eV": 6.096, "gap_of_the_cell_with_walls_eV": 6.026, "shifts_of_its_valence_and_conduction_edges_eV": [0.03, -0.04]}}, "structure_in_r²SCAN+rVV10": {"about": "The atoms within 5.5 Å of the plane where the domains were joined, in Å.", "cell": [[4.986, 0.0, 0.0], [0.0, 5.118, 0.0], [0.0, 0.0, 53.471]], "atoms": ["O 3.526 3.819 -5.192", "O 1.550 1.428 -4.773", "Hf -0.200 2.443 -4.178", "Hf 2.284 -0.235 -3.854", "O 1.045 3.517 -2.840", "O 3.547 3.470 -2.504", "O 1.443 0.870 -2.148", "O 4.009 0.780 -3.270", "Hf -0.168 -0.286 -1.512", "Hf 2.292 2.457 -1.169", "O 1.236 3.966 -0.170", "O 3.749 3.710 0.170", "O 1.307 1.485 0.523", "O 3.677 1.073 -0.523", "Hf 0.166 2.844 1.512", "Hf 2.692 0.101 1.169", "O 1.438 4.206 2.505", "O 3.939 4.159 2.840", "O 0.975 1.779 3.270", "O 3.542 1.688 2.148", "Hf 0.198 0.115 4.179", "Hf 2.701 2.793 3.855", "O 1.458 3.856 5.193", "O 3.434 1.130 4.773"]}, "notes_on_the_results": {"doubts": ["So this form may be only metastable."]}, "run_times": ["r²SCAN+rVV10 relaxation of the unit cell in our DFT code, with starts or steps proposed by the learned potential PET-MAD, and its Berry phases, 2 runs (12 atoms): 73 to 108 s each on 8 vCPUs (AMD EPYC).", "r²SCAN+rVV10 relaxations and elastic bands of a clean wall in our DFT code, with starts or steps proposed by the learned potential PET-MAD and a rough term for long-range fields (120 atoms): 8,223 s on 16 vCPUs (Intel Xeon).", "r²SCAN+rVV10 single points in our DFT code, with a search for lower electronic states (120 atoms): 908 s on 16 vCPUs (Intel Xeon).", "LDA relaxation of the unit cell in our DFT code, with starts or steps proposed by the learned potential PET-MAD, and its Berry phases, 2 runs (12 atoms): 55 to 107 s each on 8 vCPUs (AMD EPYC).", "LDA single points in our DFT code, with a search for lower electronic states (120 atoms): 266 s on 16 vCPUs (AMD EPYC).", "HSE06 relaxation of the unit cell in our DFT code, with starts or steps proposed by the learned potential PET-MAD, 2 runs (12 atoms): 63 to 89 s each on 8 vCPUs (AMD EPYC).", "HSE06 single points in our DFT code, with a search for lower electronic states (120 atoms): 142 s on one H200.", "r²SCAN relaxation of the unit cell in our DFT code, with starts or steps proposed by the learned potential PET-MAD, and its Berry phases, 2 runs (12 atoms): 61 to 75 s each on 8 vCPUs (AMD EPYC).", "r²SCAN relaxations and elastic bands of a clean wall in our DFT code, with starts or steps proposed by the learned potential PET-MAD and a rough term for long-range fields (120 atoms): 4,081 s on 16 vCPUs (Intel Xeon).", "r²SCAN single points in our DFT code, with a search for lower electronic states (120 atoms): 937 s on 16 vCPUs (Intel Xeon).", "PBEsol relaxation of the unit cell in our DFT code, with starts or steps proposed by the learned potential PET-MAD, and its Berry phases, 2 runs (12 atoms): 63 to 92 s each on 8 vCPUs (AMD EPYC).", "PBEsol relaxations and elastic bands of a clean wall in our DFT code, with starts or steps proposed by the learned potential PET-MAD and a rough term for long-range fields (120 atoms): 6,119 s on 16 vCPUs (AMD EPYC).", "PBEsol elastic band in our DFT code, repeated with more images, with starts or steps proposed by the learned potential PET-MAD (120 atoms): 2,019 s on 16 vCPUs (AMD EPYC).", "PBEsol single points in our DFT code, with a search for lower electronic states (120 atoms): 213 s on 16 vCPUs (AMD EPYC)."]}